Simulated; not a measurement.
{"formula": "Zr3CuAu2Al3", "space_group": "P-62m", "property": "orbital make-up of the electronic states", "method": {"name": "r²SCAN, with Löwdin's projections of the states", "program": "our DFT code", "known_error": "In our tests on 61 crystals, our DFT code and VASP agreed within 0.05 eV on a centre and 1 point on a share nine times in ten, but another choice of orbitals often changes a share by 10 to 60% of itself, and typically moves a centre by 0.1 eV, or by 0.3 for an early metal's d and 0.7 for a metal's p."}, "notes": ["Our DFT code projects the states on free atoms' orbitals, made orthogonal by Löwdin's method, and our own script averages over energy, so counts and shares are approximate.", "A shell's centre is the mean energy of the middle 80% of its filled states, over all its element's atoms, and its marks are the means around their 10% and 90% points. Its count includes its share of the bonds, so a formally empty shell has one too.", "Energies are from the Fermi level, and states are counted down to −12 eV, or −17 for Zr 4d and Al 3p. A shell may have gaps between its marks, so its centre is a mean and needn't be a level. Weight in a distant band can pull a mark far out, and the centre too.", "Densities of states are of both spins, and are converged to about 5%, except beside narrow peaks and in dips. Those at the Fermi level are averaged over about 0.1 eV, so beside a steep edge they take in its tail.", "The rest of the states lies in shells that aren't named, such as most elements' outer s, or in no orbital, as between the atoms. Most metals' empty p shells aren't projected on, so their neighbours' counts and shares take in part of that weight.", "These states are calculated without spin–orbit coupling, which would split Au 5d."], "values": {"filled_shells": {"Zr 4d": {"electrons_per_atom": 3.1, "centre_eV": -2.39, "lower_mark_eV": -6.3, "upper_mark_eV": -0.4}, "Cu 3d": {"electrons_per_atom": 9.6, "centre_eV": -4.27, "lower_mark_eV": -4.7, "upper_mark_eV": -3.4}, "Au 5d": {"electrons_per_atom": 9.4, "centre_eV": -5.88, "lower_mark_eV": -6.6, "upper_mark_eV": -4.6}, "Al 3p": {"electrons_per_atom": 2.6, "centre_eV": -3.37, "lower_mark_eV": -7.1, "upper_mark_eV": -0.8}}, "states_at_the_fermi_level_per_eV_per_atom": 0.37, "mean_states_per_eV_per_atom_in_ranges_from_the_fermi_level": {"−1.5 to 0 eV": 0.55, "−0.3 to 0 eV": 0.33, "0 to 0.3 eV": 0.57, "0 to 1.5 eV": 0.66}, "shares_at_the_fermi_level_percent": {"Zr 4d": 66, "Al 3p": 14, "Au 5d": 7, "Cu 3d": 3, "the rest": 10}, "states_at_the_fermi_level_per_eV_per_atom_of_its_element": {"Zr 4d": 0.73, "Cu 3d": 0.086, "Au 5d": 0.12, "Al 3p": 0.16}}, "structure": {"cell": {"a": 6.802, "c": 4.024}, "sites": [["Zr", "3f", 0.4053, 0, 0], ["Cu", "1a", 0, 0, 0], ["Au", "2d", "1/3", "2/3", 0.5], ["Al", "3g", 0.7605, 0, 0.5]], "relaxed_in": "r²SCAN", "starting_structure": "a calculated one from the Alexandria database"}, "ground_state": {"method": "r²SCAN", "program": "our DFT code", "energy_above_hull_meV_per_atom": 3, "magnetic_order": "none"}, "notes_on_the_results": {"notes": ["Within 1.5 eV of the Fermi level the density of states, per eV and atom and averaged over about 0.1 eV, is highest (1.04) at +0.50 eV. Within 1.5 eV of the Fermi level it is lowest (0.32) at −0.15 eV."]}, "run_times": {"this_property": ["Our DFT code, r²SCAN single point with density of states (9 atoms, 324 k-points, 1,936-point k-mesh for the density of states): 53 s on 4 vCPUs (AMD EPYC)."]}}